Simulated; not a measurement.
{"formula": "ZnGa2Te4", "space_group": "I-4", "property": "lattice thermal conductivity", "of": {"temperature_K": 600}, "method": {"name": "the phonons' Boltzmann equation with three-phonon, four-phonon and isotope scattering, and wave-like tunnelling between branches, on forces from r²SCAN+rVV10", "program": "The DFT code, phono3py 4.13 and FourPhonon 1.3, with our own scripts for the force constants", "known_error": "In our test of r²SCAN near 300 K on 44 crystals that are bonded in three dimensions, it lay typically 13% above single crystals' measured values and 50% above polycrystals', and one in ten was off by a factor of 2."}, "notes": ["The crystal is taken as perfectly ordered, and any mixing of its elements on one kind of site, as in a solid solution, would usually lower the conductivity, and greatly if their masses differ widely.", "The conductivity is a mean over directions, for the perfect lattice as it is at 0 K, whether or not that survives to this temperature.", "The force constants were fitted to the forces in 206 randomly displaced supercells, with Born charges found by perturbation theory with r²SCAN.", "The strongest bonds set the cubic forces' share, which says little of a loosely held atom.", "The carriers' medians are weighted by the heat that each mode carries, and that of the free path needn't be the product of the other two. These medians follow whichever modes still carry the heat, so more scattering can raise them.", "Branches are counted from the lowest at each wavevector.", "The phonons' mesh has 1,694 wavevectors, and a listed mode's share of the heat is that of all its equivalent wavevectors together. The modes nearest Γ also stand for the longer waves that the mesh misses, so their shares, and those of the lowest frequencies, depend on the mesh.", "Tunnelling between branches is in the conductivity, and is left out of the shares of the heat and of the medians.", "The grains' walls are taken to scatter every phonon. The values by axis within one grain have the bulk crystal's tunnelling.", "An element's sites are numbered in the order in which the structure lists them.", "Wavevectors q are in the reciprocal axes of the conventional cell.", "The values leave out spin–orbit coupling.", "The remaining notes are on the crystal's structure and ground state.", "The gap in r²SCAN+rVV10 is typically 20 to 30% too narrow, by our tests.", "With spin–orbit coupling a gap in r²SCAN+rVV10 is usually too narrow, so it needn't be nearer the real one than the gap without."], "structure": {"cell": {"a": 5.971, "c": 11.811}, "sites": [["Zn", "2a", 0, 0, 0], ["Ga", "2b", 0, 0, 0.5], ["Ga", "2c", 0, 0.5, 0.25], ["Te", "8g", 0.2327, 0.2645, 0.6335]], "relaxed_in": "r²SCAN+rVV10", "starting_structure": "a calculated one from the Materials Project"}, "values": {"conductivity_W_per_m_K": 2.6, "conductivity_by_axis_W_per_m_K": {"a": 2.5, "b": 2.5, "c": 2.8}, "isotopically_pure_conductivity_W_per_m_K": 2.7, "conductivity_in_100_nm_grains_W_per_m_K": 1.8, "conductivity_by_axis_within_one_100_nm_grain_W_per_m_K": {"a": 1.7, "b": 1.7, "c": 1.9}, "frequency_below_which_heat_is_carried_in_100_nm_grains_cm-1": {"50%": 39, "90%": 72}, "percent_of_heat_by_the_lowest_three_branches_in_100_nm_grains": 76, "lattice_thermal_diffusivity_mm2_per_s": 1.9, "isochoric_heat_capacity_MJ_per_m3_K": 1.36, "heat_carriers": {"median_free_path_nm": 44, "median_speed_km_per_s": 1.7, "median_lifetime_ps": 21, "percent_of_heat_capacity_that_carries_half_the_heat": 1.3}, "frequency_below_which_heat_is_carried_cm-1": {"50%": 33, "90%": 67}, "percent_of_heat_by_frequency_cm-1": {"0 to 20": 21, "20 to 30": 20, "30 to 40": 23, "40 to 50": 16, "50 to 60": 6, "60 to 70": 6, "70 to 80": 4, "over 80": 4}, "percent_of_heat_by_branch": {"1": 33, "2": 28, "3": 23, "4": 2, "5": 3, "6": 3, "7 to 21": 8}, "modes_that_carry_the_most_heat": [{"branch": 3, "at": "q = (1/11, 0, 0)", "equivalent_wavevectors": 4, "frequency_cm-1": 16, "speed_km_per_s": 3.1, "lifetime_ps": 82, "percent_of_heat": 2.9}, {"branch": 3, "at": "q = (1/11, 0, 1/7)", "equivalent_wavevectors": 8, "frequency_cm-1": 23, "speed_km_per_s": 3.4, "lifetime_ps": 42, "percent_of_heat": 2.8}, {"branch": 1, "at": "q = (1/11, 0, 1/7)", "equivalent_wavevectors": 8, "frequency_cm-1": 10, "speed_km_per_s": 1.7, "lifetime_ps": 140, "percent_of_heat": 2.3}, {"branch": 1, "at": "q = (1/11, 0, 0)", "equivalent_wavevectors": 4, "frequency_cm-1": 11, "speed_km_per_s": 2.3, "lifetime_ps": 98, "percent_of_heat": 1.9}, {"branch": 2, "at": "q = (1/11, 0, 0)", "equivalent_wavevectors": 4, "frequency_cm-1": 12, "speed_km_per_s": 2.2, "lifetime_ps": 96, "percent_of_heat": 1.8}, {"branch": 3, "at": "q = (0, 0, 1/7)", "equivalent_wavevectors": 2, "frequency_cm-1": 13, "speed_km_per_s": 3.2, "lifetime_ps": 120, "percent_of_heat": 1.6}, {"branch": 3, "at": "q = (1/11, 1/11, 1/7)", "equivalent_wavevectors": 8, "frequency_cm-1": 31, "speed_km_per_s": 3.5, "lifetime_ps": 25, "percent_of_heat": 1.6}, {"branch": 2, "at": "q = (1/11, 0, 1/7)", "equivalent_wavevectors": 8, "frequency_cm-1": 16, "speed_km_per_s": 2.3, "lifetime_ps": 47, "percent_of_heat": 1.5}], "heat_capacity_weighted_anharmonic_linewidth_percent_of_frequency": 2.2, "that_linewidth_without_four_phonon_scattering_percent": 1.1, "cubic_forces_at_classical_thermal_displacements_percent_of_harmonic": 26, "four_phonon_percent_of_heat_carrying_phonons_scattering": 14, "tunnelling_percent_of_conductivity": 3}, "ground_state": {"method": "r²SCAN+rVV10", "program": "dft", "energy_above_hull_meV_per_atom": 0, "magnetic_order": "none"}, "notes_on_the_results": {"notes": ["The conductivity would be 18% higher without four-phonon scattering, and 1% lower in the relaxation-time approximation.", "Our own correction for the longest sound waves, which phono3py's mesh samples poorly, gives 9% of the conductivity.", "Tunnelling isn't calculated again for the mean values without four-phonon scattering, with one isotope of each element and in grains, but is held at 0.08 W/(m K).", "By the fitted force constants, the lowest optical mode at Γ is 61 cm⁻¹, moving the atoms mostly perpendicular to c, with 70% of its kinetic energy on Te, 15% on Ga and 14% on Zn; and the lowest mode of the waves that double the cell, at q = (1/2, 1/2, 0), is 34 cm⁻¹, with 68% of its kinetic energy on Te and 23% on Ga (15% on Ga2). Under 40 cm⁻¹ the fit can be off by tens of cm⁻¹, and can hide a weak instability.", "A separate calculation of its harmonic spectrum, by frozen waves, found no imaginary mode at its own wavevectors."]}, "run_times": {"this_property": ["Drawing of randomly displaced supercells: 1 s on 4 vCPUs (AMD EPYC).", "r²SCAN+rVV10 single point, 162 runs: from 6 s (28 atoms, 2×2×2 k-mesh) to 24 s (35 atoms, 2×2×2 k-mesh) on 16 vCPUs, summing to 31 min.", "r²SCAN+rVV10 single point, 48 runs (21 atoms): from 14 s (9 k-points) to 42 s (12 k-points) on 4 vCPUs (AMD EPYC), summing to 19 min.", "r²SCAN DFPT permittivity and Born charges with their ground state (7 atoms, 75 k-points, 7×7×7 k-mesh for the density and further k-points of its own for the field's response): 2.4 min on 4 vCPUs (Intel Xeon 6975P-C).", "phono3py and FourPhonon, phonon Boltzmann transport with three-phonon scattering and randomly sampled four-phonon processes, after a fit of force constants to given forces (7 atoms, 1,694 three-phonon q-points): 5.5 min on 16 vCPUs (AMD EPYC).", "Together these used 11 vCPU-hours."]}}